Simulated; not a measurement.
{"material": "amorphous P₀.₆Si₀.₄O₂.₃ on GaN", "family": "amorphous insulators on GaN and silicon carbide", "design": {"channel": "GaN", "host": "P", "guest": "Si", "share": 0.4, "nitrogen": 0}, "what": "one periodic stack of amorphous P₀.₆Si₀.₄O₂.₃ and GaN(0001), with two interfaces", "formula": "Ga120H18N120O94P22Si15", "method": "Quenched from the melt with the learned potential PET-MAD, and partly relaxed in r²SCAN with the channel's inner planes held. The barriers use this stack's line-up, HSE06 edges for the channel, and dielectric-dependent PBE0 edges for the vibrating glass. The channel is two mirrored halves, whose backs are capped with hydrogen and face each other across a gap.", "check_against_measurements": {"summary": "Barriers for holes were compared with 18 photoemission values from three groups, mostly of simple oxides on GaN. A change of insulator within one group's values was 0.63 eV off, against 1.03 eV for predicting no change, but among the metal oxides alone it was hardly better than predicting no change. Barriers for electrons failed the same check (1.6 eV off, no better than no change), and oxynitrides, the interface's own dipole and the other properties are unchecked.", "properties": {"barrier for holes": {"bar": "missed, with an error in a change of 0.63 eV, where 0.5 was allowed and predicting no change gives 1.03", "least_change_taken_as_resolved": "0.65 eV"}}, "failed": {"barrier for electrons": "an error in a change of 1.63 eV, against a bar of 0.50 and 1.60 for predicting no change"}}, "known_limit": "Against 12 measured cases on GaN and SiC, ten of this method's conduction edges were within about 0.8 eV, as often high as low. MgO's was about 3 eV too low, and that of an oxide of Al and Ti 1.5 eV too high. So a change in the barrier for electrons between insulators was no better than predicting none.", "caveats": ["By our own rule, a cell is partly crystallised if its cations' strongest Bragg peak is over half a perfect crystal's. Glassy ones have 0.15 to 0.4 of it, and some lie between.", "The hybrid's gaps of these glasses can miss those of real films by about 2 eV either way. Silica's is 9.9 eV against a measured 8.9 (Afanas'ev and Stesmans, 2000), and MgO's barriers on GaN are 2.3 eV for holes and 0.1 for electrons, against a measured 1.2 and 2.8 (Supardan and colleagues, 2019)."], "quench_ps": 13.8, "partly_crystallised": false, "strongest_bragg_peak_of_the_cations": 0.305, "barriers_ev": {"electrons": 4.999, "holes": 1.363}, "r2scan_gap_at_one_k_point_ev": 0.804, "largest_force_left_ev_angstrom": 0.054, "structure_from_learned_potential": {"lattice_angstrom": [[9.567, 5.524, 0.0], [-9.567, 5.524, 0.0], [0.0, 0.0, 47.802]], "sites_fractional": [["Ga", 0.9951, 0.5057, 0.5871], ["Ga", 0.1693, 0.8344, 0.584], ["Ga", 0.0004, 0.9961, 0.5867], ["Ga", 0.1659, 0.3333, 0.5862], ["Ga", 0.3359, 0.6679, 0.5858], ["Ga", 0.3335, 0.168, 0.5851], ["Ga", 0.4981, 0.499, 0.5861], ["Ga", 0.6628, 0.8322, 0.5861], ["Ga", 0.5005, 0.9958, 0.5867], ["Ga", 0.6647, 0.3315, 0.5861], ["Ga", 0.828, 0.6641, 0.5819], ["Ga", 0.8308, 0.1633, 0.5901], ["N", 0.1662, 0.6653, 0.5737], ["N", 0.3369, 0.0028, 0.5732], ["N", 0.1628, 0.1639, 0.573], ["N", 0.3313, 0.4996, 0.5729], ["N", 0.4991, 0.8327, 0.5713], ["N", 0.5006, 0.3337, 0.5726], ["N", 0.6608, 0.6656, 0.5725], ["N", 0.8346, 0.9988, 0.5748], ["N", 0.6671, 0.1645, 0.5744], ["N", 0.8295, 0.4965, 0.5718], ["N", 0.9997, 0.8313, 0.5723], ["N", 0.9972, 0.3356, 0.5762], ["Ga", 0.1668, 0.6658, 0.5325], ["Ga", 0.3351, 0.0011, 0.5323], ["Ga", 0.1659, 0.1662, 0.5323], ["Ga", 0.3333, 0.5002, 0.5324], ["Ga", 0.4999, 0.8334, 0.5318], ["Ga", 0.5007, 0.3338, 0.5322], ["Ga", 0.6646, 0.6666, 0.5319], ["Ga", 0.8335, 0.0002, 0.5333], ["Ga", 0.667, 0.166, 0.5332], ["Ga", 0.8328, 0.4985, 0.5316], ["Ga", 0.0004, 0.834, 0.5317], ["Ga", 0.999, 0.3332, 0.5337], ["N", 0.0, 0.5, 0.5192], ["N", 0.1667, 0.8333, 0.5192], ["N", 0.0, 0.0, 0.5192], ["N", 0.1667, 0.3333, 0.5192], ["N", 0.3333, 0.6667, 0.5192], ["N", 0.3333, 0.1667, 0.5192], ["N", 0.5, 0.5, 0.5192], ["N", 0.6667, 0.8333, 0.5192], ["N", 0.5, 0.0, 0.5192], ["N", 0.6667, 0.3333, 0.5192], ["N", 0.8333, 0.6667, 0.5192], ["N", 0.8333, 0.1667, 0.5192], ["Ga", 0.0, 0.5, 0.4783], ["Ga", 0.1667, 0.8333, 0.4783], ["Ga", 0.0, 0.0, 0.4783], ["Ga", 0.1667, 0.3333, 0.4783], ["Ga", 0.3333, 0.6667, 0.4783], ["Ga", 0.3333, 0.1667, 0.4783], ["Ga", 0.5, 0.5, 0.4783], ["Ga", 0.6667, 0.8333, 0.4783], ["Ga", 0.5, 0.0, 0.4783], ["Ga", 0.6667, 0.3333, 0.4783], ["Ga", 0.8333, 0.6667, 0.4783], ["Ga", 0.8333, 0.1667, 0.4783], ["N", 0.1667, 0.6667, 0.4649], ["N", 0.3333, 1.0, 0.4649], ["N", 0.1667, 0.1667, 0.4649], ["N", 0.3333, 0.5, 0.4649], ["N", 0.5, 0.8333, 0.4649], ["N", 0.5, 0.3333, 0.4649], ["N", 0.6667, 0.6667, 0.4649], ["N", 0.8333, 1.0, 0.4649], ["N", 0.6667, 0.1667, 0.4649], ["N", 0.8333, 0.5, 0.4649], ["N", 0.0, 0.8333, 0.4649], ["N", 1.0, 0.3333, 0.4649], ["Ga", 0.1667, 0.6667, 0.424], ["Ga", 0.3333, 1.0, 0.424], ["Ga", 0.1667, 0.1667, 0.424], ["Ga", 0.3333, 0.5, 0.424], ["Ga", 0.5, 0.8333, 0.424], ["Ga", 0.5, 0.3333, 0.424], ["Ga", 0.6667, 0.6667, 0.424], ["Ga", 0.8333, 1.0, 0.424], ["Ga", 0.6667, 0.1667, 0.424], ["Ga", 0.8333, 0.5, 0.424], ["Ga", 0.0, 0.8333, 0.424], ["Ga", 1.0, 0.3333, 0.424], ["N", 0.0, 0.5, 0.4106], ["N", 0.1667, 0.8333, 0.4106], ["N", 0.0, 0.0, 0.4106], ["N", 0.1667, 0.3333, 0.4106], ["N", 0.3333, 0.6667, 0.4106], ["N", 0.3333, 0.1667, 0.4106], ["N", 0.5, 0.5, 0.4106], ["N", 0.6667, 0.8333, 0.4106], ["N", 0.5, 0.0, 0.4106], ["N", 0.6667, 0.3333, 0.4106], ["N", 0.8333, 0.6667, 0.4106], ["N", 0.8333, 0.1667, 0.4106], ["Ga", 0.0, 0.5, 0.3696], ["Ga", 0.1667, 0.8333, 0.3696], ["Ga", 0.0, 0.0, 0.3696], ["Ga", 0.1667, 0.3333, 0.3696], ["Ga", 0.3333, 0.6667, 0.3696], ["Ga", 0.3333, 0.1667, 0.3696], ["Ga", 0.5, 0.5, 0.3696], ["Ga", 0.6667, 0.8333, 0.3696], ["Ga", 0.5, 0.0, 0.3696], ["Ga", 0.6667, 0.3333, 0.3696], ["Ga", 0.8333, 0.6667, 0.3696], ["Ga", 0.8333, 0.1667, 0.3696], ["N", 0.1667, 0.6667, 0.3562], ["N", 0.3333, 1.0, 0.3562], ["N", 0.1667, 0.1667, 0.3562], ["N", 0.3333, 0.5, 0.3562], ["N", 0.5, 0.8333, 0.3562], ["N", 0.5, 0.3333, 0.3562], ["N", 0.6667, 0.6667, 0.3562], ["N", 0.8333, 1.0, 0.3562], ["N", 0.6667, 0.1667, 0.3562], ["N", 0.8333, 0.5, 0.3562], ["N", 0.0, 0.8333, 0.3562], ["N", 1.0, 0.3333, 0.3562], ["H", 0.3333, 1.0, 0.3349], ["H", 0.1667, 0.1667, 0.3349], ["H", 0.3333, 0.5, 0.3349], ["H", 0.5, 0.8333, 0.3349], ["H", 0.6667, 0.6667, 0.3349], ["H", 0.6667, 0.1667, 0.3349], ["H", 0.8333, 0.5, 0.3349], ["H", 0.0, 0.8333, 0.3349], ["H", 1.0, 0.3333, 0.3349], ["Ga", 0.999, 0.4959, 0.0006], ["Ga", 0.1682, 0.8335, 0.0009], ["Ga", 0.9908, 0.9952, 0.9977], ["Ga", 0.1628, 0.3352, 0.9983], ["Ga", 0.3328, 0.6709, 0.9994], ["Ga", 0.3326, 0.1668, 0.0003], ["Ga", 0.51, 0.5067, 0.9987], ["Ga", 0.6692, 0.8395, 0.0014], ["Ga", 0.5008, 0.9997, 0.0025], ["Ga", 0.666, 0.3297, 0.0006], ["Ga", 0.8366, 0.6668, 0.0028], ["Ga", 0.8398, 0.1717, 0.0003], ["N", 0.1652, 0.6656, 0.0136], ["N", 0.334, 0.0016, 0.0143], ["N", 0.1633, 0.1646, 0.0107], ["N", 0.3383, 0.5032, 0.0105], ["N", 0.4995, 0.8335, 0.0141], ["N", 0.5001, 0.3357, 0.0129], ["N", 0.6703, 0.6721, 0.014], ["N", 0.8352, 0.0042, 0.0144], ["N", 0.6682, 0.1651, 0.0138], ["N", 0.8307, 0.4954, 0.014], ["N", 0.0034, 0.8362, 0.0132], ["N", 0.0031, 0.3348, 0.0156], ["Ga", 0.1663, 0.6661, 0.0543], ["Ga", 0.3332, 0.0003, 0.0548], ["Ga", 0.1652, 0.1662, 0.053], ["Ga", 0.3338, 0.5002, 0.053], ["Ga", 0.5, 0.8331, 0.0547], ["Ga", 0.5002, 0.3341, 0.054], ["Ga", 0.6667, 0.6673, 0.0546], ["Ga", 0.8343, 0.0012, 0.0544], ["Ga", 0.6678, 0.1666, 0.0546], ["Ga", 0.8333, 0.4987, 0.0546], ["Ga", 0.001, 0.8348, 0.0542], ["Ga", 0.0005, 0.3334, 0.0549], ["N", 0.0, 0.5, 0.0677], ["N", 0.1667, 0.8333, 0.0677], ["N", 0.0, 0.0, 0.0677], ["N", 0.1667, 0.3333, 0.0677], ["N", 0.3333, 0.6667, 0.0677], ["N", 0.3333, 0.1667, 0.0677], ["N", 0.5, 0.5, 0.0677], ["N", 0.6667, 0.8333, 0.0677], ["N", 0.5, 0.0, 0.0677], ["N", 0.6667, 0.3333, 0.0677], ["N", 0.8333, 0.6667, 0.0677], ["N", 0.8333, 0.1667, 0.0677], ["Ga", 0.0, 0.5, 0.1087], ["Ga", 0.1667, 0.8333, 0.1087], ["Ga", 0.0, 0.0, 0.1087], ["Ga", 0.1667, 0.3333, 0.1087], ["Ga", 0.3333, 0.6667, 0.1087], ["Ga", 0.3333, 0.1667, 0.1087], ["Ga", 0.5, 0.5, 0.1087], ["Ga", 0.6667, 0.8333, 0.1087], ["Ga", 0.5, 0.0, 0.1087], ["Ga", 0.6667, 0.3333, 0.1087], ["Ga", 0.8333, 0.6667, 0.1087], ["Ga", 0.8333, 0.1667, 0.1087], ["N", 0.1667, 0.6667, 0.1221], ["N", 0.3333, 1.0, 0.1221], ["N", 0.1667, 0.1667, 0.1221], ["N", 0.3333, 0.5, 0.1221], ["N", 0.5, 0.8333, 0.1221], ["N", 0.5, 0.3333, 0.1221], ["N", 0.6667, 0.6667, 0.1221], ["N", 0.8333, 1.0, 0.1221], ["N", 0.6667, 0.1667, 0.1221], ["N", 0.8333, 0.5, 0.1221], ["N", 0.0, 0.8333, 0.1221], ["N", 1.0, 0.3333, 0.1221], ["Ga", 0.1667, 0.6667, 0.163], ["Ga", 0.3333, 1.0, 0.163], ["Ga", 0.1667, 0.1667, 0.163], ["Ga", 0.3333, 0.5, 0.163], ["Ga", 0.5, 0.8333, 0.163], ["Ga", 0.5, 0.3333, 0.163], ["Ga", 0.6667, 0.6667, 0.163], ["Ga", 0.8333, 1.0, 0.163], ["Ga", 0.6667, 0.1667, 0.163], ["Ga", 0.8333, 0.5, 0.163], ["Ga", 0.0, 0.8333, 0.163], ["Ga", 1.0, 0.3333, 0.163], ["N", 0.0, 0.5, 0.1764], ["N", 0.1667, 0.8333, 0.1764], ["N", 0.0, 0.0, 0.1764], ["N", 0.1667, 0.3333, 0.1764], ["N", 0.3333, 0.6667, 0.1764], ["N", 0.3333, 0.1667, 0.1764], ["N", 0.5, 0.5, 0.1764], ["N", 0.6667, 0.8333, 0.1764], ["N", 0.5, 0.0, 0.1764], ["N", 0.6667, 0.3333, 0.1764], ["N", 0.8333, 0.6667, 0.1764], ["N", 0.8333, 0.1667, 0.1764], ["Ga", 0.0, 0.5, 0.2173], ["Ga", 0.1667, 0.8333, 0.2173], ["Ga", 0.0, 0.0, 0.2173], ["Ga", 0.1667, 0.3333, 0.2173], ["Ga", 0.3333, 0.6667, 0.2173], ["Ga", 0.3333, 0.1667, 0.2173], ["Ga", 0.5, 0.5, 0.2173], ["Ga", 0.6667, 0.8333, 0.2173], ["Ga", 0.5, 0.0, 0.2173], ["Ga", 0.6667, 0.3333, 0.2173], ["Ga", 0.8333, 0.6667, 0.2173], ["Ga", 0.8333, 0.1667, 0.2173], ["N", 0.1667, 0.6667, 0.2307], ["N", 0.3333, 1.0, 0.2307], ["N", 0.1667, 0.1667, 0.2307], ["N", 0.3333, 0.5, 0.2307], ["N", 0.5, 0.8333, 0.2307], ["N", 0.5, 0.3333, 0.2307], ["N", 0.6667, 0.6667, 0.2307], ["N", 0.8333, 1.0, 0.2307], ["N", 0.6667, 0.1667, 0.2307], ["N", 0.8333, 0.5, 0.2307], ["N", 0.0, 0.8333, 0.2307], ["N", 1.0, 0.3333, 0.2307], ["H", 0.3333, 1.0, 0.2521], ["H", 0.1667, 0.1667, 0.2521], ["H", 0.3333, 0.5, 0.2521], ["H", 0.5, 0.8333, 0.2521], ["H", 0.6667, 0.6667, 0.2521], ["H", 0.6667, 0.1667, 0.2521], ["H", 0.8333, 0.5, 0.2521], ["H", 0.0, 0.8333, 0.2521], ["H", 1.0, 0.3333, 0.2521], ["O", 0.4941, 0.8124, 0.6669], ["O", 0.9559, 0.3039, 0.7229], ["O", 0.5661, 0.2931, 0.6733], ["O", 0.49, 0.1528, 0.9191], ["P", 0.053, 0.0296, 0.8592], ["O", 0.8047, 0.3071, 0.6624], ["O", 0.81, 0.9906, 0.9187], ["O", 0.3939, 0.5577, 0.7448], ["O", 0.9528, 0.1865, 0.6762], ["O", 0.3622, 0.1628, 0.9614], ["O", 0.1325, 0.3463, 0.9613], ["O", 0.5547, 0.0555, 0.778], ["Si", 0.89, 0.7388, 0.801], ["O", 0.1734, 0.4223, 0.8341], ["P", 0.4413, 0.6974, 0.8562], ["O", 0.6998, 0.8676, 0.7028], ["P", 0.0598, 0.4434, 0.8189], ["Si", 0.3062, 0.3771, 0.6955], ["O", 0.3137, 0.7032, 0.8596], ["P", 0.7964, 0.9078, 0.9433], ["O", 0.3685, 0.9734, 0.7451], ["P", 0.6907, 0.3461, 0.6563], ["O", 0.5772, 0.8245, 0.7903], ["O", 0.9809, 0.6298, 0.7261], ["P", 0.3169, 0.8357, 0.9476], ["O", 0.6258, 0.8171, 0.6238], ["O", 0.6189, 0.5089, 0.8718], ["O", 0.898, 0.8125, 0.7189], ["O", 0.0338, 0.1201, 0.8341], ["O", 0.7813, 0.8853, 0.7574], ["O", 0.9824, 0.7559, 0.6556], ["O", 0.1188, 0.7685, 0.8444], ["O", 0.1997, 0.3303, 0.6242], ["O", 0.0545, 0.866, 0.8041], ["O", 0.7231, 0.5187, 0.9225], ["O", 0.4697, 0.0068, 0.9611], ["O", 0.4646, 0.4613, 0.6243], ["P", 0.4883, 0.1555, 0.9511], ["Si", 0.7326, 0.4873, 0.8898], ["O", 0.8382, 0.6426, 0.9649], ["O", 0.3059, 0.9391, 0.8101], ["Si", 0.9004, 0.1316, 0.8247], ["O", 0.4692, 0.2119, 0.8026], ["O", 0.8326, 0.1402, 0.6274], ["P", 0.7264, 0.8797, 0.7874], ["O", 0.5776, 0.8434, 0.8549], ["O", 0.9403, 0.8817, 0.8565], ["O", 0.1551, 0.265, 0.7072], ["O", 0.8024, 0.6498, 0.62], ["Si", 0.6284, 0.0102, 0.8554], ["O", 0.175, 0.987, 0.6658], ["O", 0.9281, 0.9419, 0.9612], ["O", 0.674, 0.8754, 0.9639], ["O", 0.6764, 0.0496, 0.6758], ["O", 0.4397, 0.6073, 0.8299], ["O", 0.7806, 0.7941, 0.8047], ["Si", 0.3252, 0.4377, 0.8301], ["P", 0.8884, 0.6131, 0.6394], ["P", 0.9946, 0.3392, 0.9493], ["P", 0.2674, 0.9644, 0.6895], ["P", 0.0908, 0.8975, 0.6406], ["Si", 0.9622, 0.7517, 0.7414], ["O", 0.4366, 0.4106, 0.9103], ["O", 0.5021, 0.9579, 0.6243], ["O", 0.1107, 0.1135, 0.8842], ["P", 0.5004, 0.5008, 0.7397], ["O", 0.8852, 0.5857, 0.877], ["O", 0.9894, 0.4673, 0.9633], ["O", 0.1943, 0.0286, 0.8427], ["O", 0.4219, 0.3826, 0.7171], ["P", 0.9938, 0.2127, 0.7082], ["O", 0.1827, 0.865, 0.6225], ["O", 0.476, 0.6221, 0.8812], ["O", 0.7932, 0.0908, 0.8503], ["O", 0.1086, 0.8852, 0.7512], ["O", 0.5567, 0.0529, 0.8311], ["P", 0.7155, 0.6103, 0.9459], ["P", 0.1693, 0.9008, 0.8262], ["P", 0.0989, 0.6429, 0.7065], ["O", 0.0194, 0.9657, 0.6259], ["O", 0.6078, 0.0288, 0.7266], ["Si", 0.3483, 0.6312, 0.7197], ["O", 0.3666, 0.3861, 0.8585], ["O", 0.8757, 0.683, 0.7695], ["O", 0.3618, 0.6947, 0.6239], ["O", 0.1046, 0.5352, 0.7945], ["O", 0.7421, 0.7459, 0.9311], ["O", 0.3256, 0.5308, 0.6927], ["Si", 0.8204, 0.9014, 0.7243], ["O", 0.9763, 0.5638, 0.624], ["O", 0.2521, 0.0603, 0.7114], ["O", 0.3277, 0.3203, 0.6659], ["O", 0.5753, 0.5349, 0.9612], ["O", 0.1727, 0.811, 0.6999], ["O", 0.6715, 0.336, 0.6242], ["O", 0.9884, 0.345, 0.9188], ["O", 0.8665, 0.6209, 0.8232], ["Si", 0.3938, 0.2783, 0.7842], ["O", 0.3298, 0.8519, 0.9175], ["Si", 0.582, 0.9158, 0.697], ["O", 0.3519, 0.7346, 0.9624], ["P", 0.4971, 0.8229, 0.6354], ["O", 0.1978, 0.6221, 0.7266], ["O", 0.7901, 0.5161, 0.662], ["Si", 0.4738, 0.0678, 0.8055], ["O", 0.6926, 0.3231, 0.8896], ["O", 0.4975, 0.4188, 0.7664], ["O", 0.3307, 0.1965, 0.6234], ["O", 0.9428, 0.0653, 0.7212], ["O", 0.9964, 0.4908, 0.8431], ["P", 0.5344, 0.0826, 0.7458], ["P", 0.5514, 0.1804, 0.888], ["O", 0.9441, 0.2875, 0.8132], ["Si", 0.9675, 0.6199, 0.8477], ["O", 0.6258, 0.2707, 0.9625], ["P", 0.3321, 0.3289, 0.634], ["O", 0.3227, 0.3428, 0.8047], ["O", 0.8234, 0.0342, 0.7976], ["O", 0.5606, 0.2252, 0.7415], ["O", 0.5963, 0.0677, 0.8845], ["O", 0.061, 0.5649, 0.6805], ["O", 0.4519, 0.1786, 0.8679], ["O", 0.4052, 0.9952, 0.6804], ["O", 0.1978, 0.8432, 0.9624], ["O", 0.6399, 0.61, 0.7317], ["P", 0.4681, 0.4729, 0.8827], ["O", 0.8689, 0.2034, 0.963], ["Si", 0.8111, 0.1628, 0.6598], ["Si", 0.253, 0.0236, 0.7449], ["O", 0.2786, 0.1533, 0.7644], ["O", 0.4498, 0.7916, 0.7154]]}, "structure_after_r2scan": {"lattice_angstrom": [[9.567, 5.524, 0.0], [-9.567, 5.524, 0.0], [0.0, 0.0, 47.802]], "sites_fractional": [["Ga", 0.9957, 0.5065, 0.5874], ["Ga", 0.1694, 0.8351, 0.5845], ["Ga", 0.0006, 0.9963, 0.5872], ["Ga", 0.1661, 0.3335, 0.5869], ["Ga", 0.3356, 0.668, 0.5861], ["Ga", 0.3339, 0.1687, 0.5858], ["Ga", 0.4979, 0.4989, 0.5866], ["Ga", 0.6625, 0.8323, 0.5868], ["Ga", 0.5003, 0.9959, 0.5872], ["Ga", 0.6653, 0.3319, 0.5865], ["Ga", 0.828, 0.6642, 0.5824], ["Ga", 0.8303, 0.1633, 0.5907], ["N", 0.1666, 0.6663, 0.5737], ["N", 0.3371, 0.0036, 0.5735], ["N", 0.1631, 0.1642, 0.5733], ["N", 0.3314, 0.4997, 0.5731], ["N", 0.4994, 0.8331, 0.5715], ["N", 0.501, 0.3341, 0.5729], ["N", 0.6609, 0.6658, 0.5729], ["N", 0.8346, 0.9988, 0.5751], ["N", 0.6669, 0.1646, 0.5746], ["N", 0.8297, 0.4969, 0.5719], ["N", 0.9997, 0.8316, 0.5725], ["N", 0.9973, 0.3358, 0.5765], ["Ga", 0.1668, 0.6661, 0.5326], ["Ga", 0.3352, 0.0013, 0.5325], ["Ga", 0.1659, 0.1662, 0.5326], ["Ga", 0.3333, 0.5002, 0.5326], ["Ga", 0.5, 0.8335, 0.532], ["Ga", 0.5007, 0.3338, 0.5325], ["Ga", 0.6645, 0.6666, 0.5322], ["Ga", 0.8335, 0.0001, 0.5336], ["Ga", 0.6669, 0.166, 0.5335], ["Ga", 0.8328, 0.4986, 0.5318], ["Ga", 0.0003, 0.8341, 0.5319], ["Ga", 0.9991, 0.3333, 0.5339], ["N", 0.0, 0.5, 0.5192], ["N", 0.1667, 0.8333, 0.5192], ["N", 0.0, 0.0, 0.5192], ["N", 0.1667, 0.3333, 0.5192], ["N", 0.3333, 0.6667, 0.5192], ["N", 0.3333, 0.1667, 0.5192], ["N", 0.5, 0.5, 0.5192], ["N", 0.6667, 0.8333, 0.5192], ["N", 0.5, 0.0, 0.5192], ["N", 0.6667, 0.3333, 0.5192], ["N", 0.8333, 0.6667, 0.5192], ["N", 0.8333, 0.1667, 0.5192], ["Ga", 0.0, 0.5, 0.4783], ["Ga", 0.1667, 0.8333, 0.4783], ["Ga", 0.0, 0.0, 0.4783], ["Ga", 0.1667, 0.3333, 0.4783], ["Ga", 0.3333, 0.6667, 0.4783], ["Ga", 0.3333, 0.1667, 0.4783], ["Ga", 0.5, 0.5, 0.4783], ["Ga", 0.6667, 0.8333, 0.4783], ["Ga", 0.5, 0.0, 0.4783], ["Ga", 0.6667, 0.3333, 0.4783], ["Ga", 0.8333, 0.6667, 0.4783], ["Ga", 0.8333, 0.1667, 0.4783], ["N", 0.1667, 0.6667, 0.4649], ["N", 0.3333, 1.0, 0.4649], ["N", 0.1667, 0.1667, 0.4649], ["N", 0.3333, 0.5, 0.4649], ["N", 0.5, 0.8333, 0.4649], ["N", 0.5, 0.3333, 0.4649], ["N", 0.6667, 0.6667, 0.4649], ["N", 0.8333, 1.0, 0.4649], ["N", 0.6667, 0.1667, 0.4649], ["N", 0.8333, 0.5, 0.4649], ["N", 0.0, 0.8333, 0.4649], ["N", 1.0, 0.3333, 0.4649], ["Ga", 0.1667, 0.6667, 0.424], ["Ga", 0.3333, 1.0, 0.424], ["Ga", 0.1667, 0.1667, 0.424], ["Ga", 0.3333, 0.5, 0.424], ["Ga", 0.5, 0.8333, 0.424], ["Ga", 0.5, 0.3333, 0.424], ["Ga", 0.6667, 0.6667, 0.424], ["Ga", 0.8333, 1.0, 0.424], ["Ga", 0.6667, 0.1667, 0.424], ["Ga", 0.8333, 0.5, 0.424], ["Ga", 0.0, 0.8333, 0.424], ["Ga", 1.0, 0.3333, 0.424], ["N", 0.0, 0.5, 0.4106], ["N", 0.1667, 0.8333, 0.4106], ["N", 0.0, 0.0, 0.4106], ["N", 0.1667, 0.3333, 0.4106], ["N", 0.3333, 0.6667, 0.4106], ["N", 0.3333, 0.1667, 0.4106], ["N", 0.5, 0.5, 0.4106], ["N", 0.6667, 0.8333, 0.4106], ["N", 0.5, 0.0, 0.4106], ["N", 0.6667, 0.3333, 0.4106], ["N", 0.8333, 0.6667, 0.4106], ["N", 0.8333, 0.1667, 0.4106], ["Ga", 0.0, 0.5, 0.3696], ["Ga", 0.1667, 0.8333, 0.3696], ["Ga", 0.0, 0.0, 0.3696], ["Ga", 0.1667, 0.3333, 0.3696], ["Ga", 0.3333, 0.6667, 0.3696], ["Ga", 0.3333, 0.1667, 0.3696], ["Ga", 0.5, 0.5, 0.3696], ["Ga", 0.6667, 0.8333, 0.3696], ["Ga", 0.5, 0.0, 0.3696], ["Ga", 0.6667, 0.3333, 0.3696], ["Ga", 0.8333, 0.6667, 0.3696], ["Ga", 0.8333, 0.1667, 0.3696], ["N", 0.1667, 0.6667, 0.3562], ["N", 0.3333, 1.0, 0.3562], ["N", 0.1667, 0.1667, 0.3562], ["N", 0.3333, 0.5, 0.3562], ["N", 0.5, 0.8333, 0.3562], ["N", 0.5, 0.3333, 0.3562], ["N", 0.6667, 0.6667, 0.3562], ["N", 0.8333, 1.0, 0.3562], ["N", 0.6667, 0.1667, 0.3562], ["N", 0.8333, 0.5, 0.3562], ["N", 0.0, 0.8333, 0.3562], ["N", 1.0, 0.3333, 0.3562], ["H", 0.3333, 1.0, 0.3349], ["H", 0.1667, 0.1667, 0.3349], ["H", 0.3333, 0.5, 0.3349], ["H", 0.5, 0.8333, 0.3349], ["H", 0.6667, 0.6667, 0.3349], ["H", 0.6667, 0.1667, 0.3349], ["H", 0.8333, 0.5, 0.3349], ["H", 0.0, 0.8333, 0.3349], ["H", 1.0, 0.3333, 0.3349], ["Ga", 0.9998, 0.4965, 0.0003], ["Ga", 0.1684, 0.8335, 0.001], ["Ga", 0.9908, 0.9956, 0.9976], ["Ga", 0.1633, 0.3349, 0.9982], ["Ga", 0.333, 0.6706, 0.9997], ["Ga", 0.3325, 0.1668, 0.0005], ["Ga", 0.5119, 0.5075, 0.9989], ["Ga", 0.6697, 0.8399, 0.0014], ["Ga", 0.5008, 0.9997, 0.0022], ["Ga", 0.6649, 0.329, 0.0003], ["Ga", 0.8375, 0.6673, 0.003], ["Ga", 0.84, 0.1729, 0.0003], ["N", 0.1656, 0.6658, 0.0138], ["N", 0.3343, 0.0016, 0.0144], ["N", 0.1633, 0.1645, 0.0109], ["N", 0.3391, 0.5032, 0.0105], ["N", 0.5, 0.8341, 0.0141], ["N", 0.5004, 0.336, 0.013], ["N", 0.6716, 0.6731, 0.0143], ["N", 0.8356, 0.0052, 0.0143], ["N", 0.6679, 0.1652, 0.0137], ["N", 0.8308, 0.4948, 0.0137], ["N", 0.0041, 0.8372, 0.0133], ["N", 0.004, 0.3357, 0.0156], ["Ga", 0.1662, 0.666, 0.0543], ["Ga", 0.3333, 0.0002, 0.0547], ["Ga", 0.1651, 0.1662, 0.053], ["Ga", 0.3338, 0.5001, 0.053], ["Ga", 0.5, 0.8333, 0.0547], ["Ga", 0.5003, 0.3341, 0.054], ["Ga", 0.6668, 0.6675, 0.0547], ["Ga", 0.8343, 0.0014, 0.0544], ["Ga", 0.6677, 0.1666, 0.0544], ["Ga", 0.8332, 0.4984, 0.0544], ["Ga", 0.0012, 0.8351, 0.0542], ["Ga", 0.0005, 0.3335, 0.0549], ["N", 0.0, 0.5, 0.0677], ["N", 0.1667, 0.8333, 0.0677], ["N", 0.0, 0.0, 0.0677], ["N", 0.1667, 0.3333, 0.0677], ["N", 0.3333, 0.6667, 0.0677], ["N", 0.3333, 0.1667, 0.0677], ["N", 0.5, 0.5, 0.0677], ["N", 0.6667, 0.8333, 0.0677], ["N", 0.5, 0.0, 0.0677], ["N", 0.6667, 0.3333, 0.0677], ["N", 0.8333, 0.6667, 0.0677], ["N", 0.8333, 0.1667, 0.0677], ["Ga", 0.0, 0.5, 0.1087], ["Ga", 0.1667, 0.8333, 0.1087], ["Ga", 0.0, 0.0, 0.1087], ["Ga", 0.1667, 0.3333, 0.1087], ["Ga", 0.3333, 0.6667, 0.1087], ["Ga", 0.3333, 0.1667, 0.1087], ["Ga", 0.5, 0.5, 0.1087], ["Ga", 0.6667, 0.8333, 0.1087], ["Ga", 0.5, 0.0, 0.1087], ["Ga", 0.6667, 0.3333, 0.1087], ["Ga", 0.8333, 0.6667, 0.1087], ["Ga", 0.8333, 0.1667, 0.1087], ["N", 0.1667, 0.6667, 0.1221], ["N", 0.3333, 1.0, 0.1221], ["N", 0.1667, 0.1667, 0.1221], ["N", 0.3333, 0.5, 0.1221], ["N", 0.5, 0.8333, 0.1221], ["N", 0.5, 0.3333, 0.1221], ["N", 0.6667, 0.6667, 0.1221], ["N", 0.8333, 1.0, 0.1221], ["N", 0.6667, 0.1667, 0.1221], ["N", 0.8333, 0.5, 0.1221], ["N", 0.0, 0.8333, 0.1221], ["N", 1.0, 0.3333, 0.1221], ["Ga", 0.1667, 0.6667, 0.163], ["Ga", 0.3333, 1.0, 0.163], ["Ga", 0.1667, 0.1667, 0.163], ["Ga", 0.3333, 0.5, 0.163], ["Ga", 0.5, 0.8333, 0.163], ["Ga", 0.5, 0.3333, 0.163], ["Ga", 0.6667, 0.6667, 0.163], ["Ga", 0.8333, 1.0, 0.163], ["Ga", 0.6667, 0.1667, 0.163], ["Ga", 0.8333, 0.5, 0.163], ["Ga", 0.0, 0.8333, 0.163], ["Ga", 1.0, 0.3333, 0.163], ["N", 0.0, 0.5, 0.1764], ["N", 0.1667, 0.8333, 0.1764], ["N", 0.0, 0.0, 0.1764], ["N", 0.1667, 0.3333, 0.1764], ["N", 0.3333, 0.6667, 0.1764], ["N", 0.3333, 0.1667, 0.1764], ["N", 0.5, 0.5, 0.1764], ["N", 0.6667, 0.8333, 0.1764], ["N", 0.5, 0.0, 0.1764], ["N", 0.6667, 0.3333, 0.1764], ["N", 0.8333, 0.6667, 0.1764], ["N", 0.8333, 0.1667, 0.1764], ["Ga", 0.0, 0.5, 0.2173], ["Ga", 0.1667, 0.8333, 0.2173], ["Ga", 0.0, 0.0, 0.2173], ["Ga", 0.1667, 0.3333, 0.2173], ["Ga", 0.3333, 0.6667, 0.2173], ["Ga", 0.3333, 0.1667, 0.2173], ["Ga", 0.5, 0.5, 0.2173], ["Ga", 0.6667, 0.8333, 0.2173], ["Ga", 0.5, 0.0, 0.2173], ["Ga", 0.6667, 0.3333, 0.2173], ["Ga", 0.8333, 0.6667, 0.2173], ["Ga", 0.8333, 0.1667, 0.2173], ["N", 0.1667, 0.6667, 0.2307], ["N", 0.3333, 1.0, 0.2307], ["N", 0.1667, 0.1667, 0.2307], ["N", 0.3333, 0.5, 0.2307], ["N", 0.5, 0.8333, 0.2307], ["N", 0.5, 0.3333, 0.2307], ["N", 0.6667, 0.6667, 0.2307], ["N", 0.8333, 1.0, 0.2307], ["N", 0.6667, 0.1667, 0.2307], ["N", 0.8333, 0.5, 0.2307], ["N", 0.0, 0.8333, 0.2307], ["N", 1.0, 0.3333, 0.2307], ["H", 0.3333, 1.0, 0.2521], ["H", 0.1667, 0.1667, 0.2521], ["H", 0.3333, 0.5, 0.2521], ["H", 0.5, 0.8333, 0.2521], ["H", 0.6667, 0.6667, 0.2521], ["H", 0.6667, 0.1667, 0.2521], ["H", 0.8333, 0.5, 0.2521], ["H", 0.0, 0.8333, 0.2521], ["H", 1.0, 0.3333, 0.2521], ["O", 0.489, 0.8096, 0.6672], ["O", 0.9549, 0.3022, 0.7224], ["O", 0.5664, 0.2974, 0.6733], ["O", 0.4801, 0.1449, 0.9194], ["P", 0.0456, 0.9998, 0.8623], ["O", 0.8019, 0.3045, 0.6632], ["O", 0.8032, 0.9884, 0.9188], ["O", 0.3809, 0.5525, 0.7463], ["O", 0.944, 0.1764, 0.6765], ["O", 0.3585, 0.159, 0.9619], ["O", 0.1299, 0.3382, 0.9612], ["O", 0.5468, 0.0403, 0.7789], ["Si", 0.8827, 0.7162, 0.8004], ["O", 0.1666, 0.4037, 0.8382], ["P", 0.4326, 0.6805, 0.86], ["O", 0.6863, 0.8628, 0.7051], ["P", 0.0553, 0.4204, 0.821], ["Si", 0.2991, 0.3717, 0.6966], ["O", 0.3041, 0.6842, 0.8633], ["P", 0.7949, 0.9061, 0.943], ["O", 0.3564, 0.9638, 0.7471], ["P", 0.6918, 0.3479, 0.6567], ["O", 0.5741, 0.813, 0.7934], ["O", 0.971, 0.6258, 0.7234], ["P", 0.3121, 0.828, 0.9474], ["O", 0.623, 0.8161, 0.6244], ["O", 0.6107, 0.4962, 0.8746], ["O", 0.8819, 0.8036, 0.719], ["O", 0.03, 0.1046, 0.8405], ["O", 0.7758, 0.8791, 0.7592], ["O", 0.9854, 0.7579, 0.6559], ["O", 0.1118, 0.7453, 0.8437], ["O", 0.1997, 0.3311, 0.6248], ["O", 0.046, 0.8464, 0.8042], ["O", 0.733, 0.5197, 0.9234], ["O", 0.4681, 0.0052, 0.9615], ["O", 0.4644, 0.4631, 0.6247], ["P", 0.4843, 0.152, 0.9513], ["Si", 0.7301, 0.4774, 0.8908], ["O", 0.8479, 0.6504, 0.9652], ["O", 0.2978, 0.9211, 0.8104], ["Si", 0.897, 0.1107, 0.8287], ["O", 0.4613, 0.195, 0.8038], ["O", 0.8246, 0.1367, 0.6278], ["P", 0.7218, 0.8622, 0.7898], ["O", 0.5674, 0.8276, 0.8583], ["O", 0.9303, 0.8551, 0.857], ["O", 0.1472, 0.2524, 0.7065], ["O", 0.8046, 0.6517, 0.6205], ["Si", 0.6184, 0.994, 0.8572], ["O", 0.1763, 0.9894, 0.6664], ["O", 0.9277, 0.9459, 0.9611], ["O", 0.672, 0.8696, 0.9639], ["O", 0.6698, 0.0459, 0.6767], ["O", 0.4336, 0.589, 0.8342], ["O", 0.7683, 0.7644, 0.8045], ["Si", 0.3183, 0.4192, 0.8347], ["P", 0.8914, 0.6153, 0.6397], ["P", 0.9964, 0.3397, 0.9489], ["P", 0.2667, 0.965, 0.6905], ["P", 0.0931, 0.9007, 0.6412], ["Si", 0.9507, 0.7429, 0.7404], ["O", 0.4378, 0.4017, 0.9149], ["O", 0.4987, 0.9566, 0.6248], ["O", 0.1027, 0.0665, 0.889], ["P", 0.4857, 0.4927, 0.7424], ["O", 0.8794, 0.5714, 0.8767], ["O", 0.001, 0.4732, 0.963], ["O", 0.1852, 0.0042, 0.844], ["O", 0.4102, 0.3762, 0.7192], ["P", 0.9873, 0.2054, 0.7083], ["O", 0.1846, 0.869, 0.6227], ["O", 0.4696, 0.6092, 0.8855], ["O", 0.7833, 0.074, 0.8529], ["O", 0.0948, 0.8786, 0.7506], ["O", 0.5467, 0.0333, 0.8323], ["P", 0.7239, 0.6125, 0.9462], ["P", 0.1604, 0.8799, 0.8264], ["P", 0.0952, 0.642, 0.7057], ["O", 0.0207, 0.9679, 0.6263], ["O", 0.5951, 0.0242, 0.7271], ["Si", 0.3373, 0.6257, 0.7209], ["O", 0.3549, 0.3701, 0.8641], ["O", 0.8708, 0.6661, 0.7686], ["O", 0.359, 0.6933, 0.6241], ["O", 0.1042, 0.5102, 0.7965], ["O", 0.7463, 0.7458, 0.931], ["O", 0.3155, 0.524, 0.6942], ["Si", 0.8092, 0.896, 0.7259], ["O", 0.9787, 0.5666, 0.624], ["O", 0.2503, 0.0592, 0.7126], ["O", 0.3295, 0.3237, 0.6666], ["O", 0.5858, 0.537, 0.9621], ["O", 0.1716, 0.8114, 0.7003], ["O", 0.6742, 0.3387, 0.6245], ["O", 0.9898, 0.3437, 0.9186], ["O", 0.8606, 0.5968, 0.8222], ["Si", 0.3833, 0.2637, 0.7868], ["O", 0.3271, 0.8454, 0.9175], ["Si", 0.5712, 0.9125, 0.698], ["O", 0.3499, 0.7299, 0.9626], ["P", 0.4936, 0.8214, 0.6359], ["O", 0.1858, 0.6164, 0.7271], ["O", 0.7945, 0.5175, 0.6624], ["Si", 0.4656, 0.0506, 0.8066], ["O", 0.6886, 0.3129, 0.8918], ["O", 0.4759, 0.4077, 0.769], ["O", 0.3315, 0.1985, 0.624], ["O", 0.9321, 0.0599, 0.7224], ["O", 0.9856, 0.4673, 0.8441], ["P", 0.5221, 0.0732, 0.7476], ["P", 0.5466, 0.1721, 0.8886], ["O", 0.9426, 0.2638, 0.8155], ["Si", 0.9598, 0.5986, 0.8473], ["O", 0.6217, 0.2693, 0.9624], ["P", 0.3325, 0.3306, 0.6347], ["O", 0.3171, 0.3224, 0.8098], ["O", 0.8265, 0.0097, 0.8019], ["O", 0.5463, 0.2156, 0.7444], ["O", 0.587, 0.0562, 0.8859], ["O", 0.0667, 0.5702, 0.679], ["O", 0.4527, 0.175, 0.8678], ["O", 0.4048, 0.9968, 0.6816], ["O", 0.1952, 0.8378, 0.9625], ["O", 0.627, 0.6013, 0.7355], ["P", 0.4622, 0.4607, 0.887], ["O", 0.8661, 0.2087, 0.9631], ["Si", 0.8039, 0.1575, 0.6605], ["Si", 0.2423, 0.016, 0.7461], ["O", 0.2651, 0.1406, 0.7669], ["O", 0.4357, 0.7859, 0.7156]]}, "definitions": "The barrier for holes is the channel's valence edge less the insulator's, and that for electrons is the insulator's conduction edge less the channel's. By our own rule, the glass's valence edge passes over one filled level for every 20 anions, which in oxides usually puts it 0.2 to 0.7 eV under the highest, and with nitrogen can put it further. Its conduction edge passes over up to as many empty levels that are spread over fewer than ten atoms.", "run_times": ["r²SCAN and HSE06 on the channel's crystal (4 atoms): 11 s on 16 vCPUs (Intel Xeon).", "melt, quench and vibrations of the glass with PET-MAD, 6 runs (109 atoms): 1,825 to 2,871 s each on 4 vCPUs (AMD EPYC).", "r²SCAN relaxation of the glass in the DFT code, 5 runs (109 atoms): 256 to 738 s each on 16 vCPUs (Intel Xeon).", "levels of the glass in the DFT code, once with HSE06 and twice with dielectric-dependent PBE0, 5 runs (109 atoms): 315 to 502 s each on 16 vCPUs (Intel Xeon).", "r²SCAN relaxation of the glass in the DFT code, with no result: 1,311 s on 16 vCPUs (Intel Xeon).", "melt and quench of the insulator on the channel with PET-MAD, 10 runs (299 atoms): 654 to 2,004 s each on 16 vCPUs (AMD EPYC, Intel Xeon).", "r²SCAN relaxation of the stack in the DFT code, 10 runs (389 atoms): 592 to 1,245 s each on 16 vCPUs (Intel Xeon)."]}